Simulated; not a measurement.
{"what": "The passage of one Au atom through monolayer 1H-WSe₂ with two neighbouring Se vacancies in the upper face.", "series": ["Metals through monolayer 1H-WSe₂ with two neighbouring Se vacancies in the upper face (the metal changes)", "Au through openings in monolayer 1H-WSe₂ (the opening changes)"], "method": "Plane-wave PAW DFT in our DFT code, with a smooth cutoff about 450 eV, Gaussian smearing of 0.01 eV, a dipole correction and a search for lower electronic states at each minimum and top. Structures, and every value that names no other method, are from r²SCAN+rVV10 on Γ alone, at its own lattice constant. The values of HSE06+rVV10, rev-vdW-DF2, RPBE are single points at those structures, and not their own minima or saddles. HSE06's rVV10 has our DFT code's own fitted damping. RPBE has no dispersion. Each value under energies includes the change that r²SCAN+rVV10 gave on a Γ-centred 3×3 k-mesh. The periodic cell is neutral, with one guest, and the sheet free-standing, with no substrate, metal film or field. Energies are static, with no zero-point or thermal terms, and with collinear spin and no spin–orbit coupling.", "search": "The learned potential PET-MAD-S 1.6 proposed the structures: it dropped the atom on up to ten spots of each face (or of one, where they're alike) and put it at 16 random places in the sheet, all within 2.3 Å of the defect's middle, and relaxed 14 ways through, of which 1 had its minima relaxed in DFT. The minima and tops given here were then relaxed in r²SCAN+rVV10, with every atom free and the cell fixed, the tops by a climbing elastic band. The atom was also dropped into the widest channel in r²SCAN+rVV10 itself. The path is the lowest over all those hops, which may be joined through copies by symmetry. Hops that looked far lower than the highest weren't climbed. No path was tried on which the atom stays behind in place of one of the sheet's, so a lower route may exist.", "lab_check": "The barriers are unchecked, as we found no measured one for a metal's passage through a known opening. Against related measurements, mostly on supported sheets or bulk crystals, r²SCAN+rVV10 missed two of our marks. Taking a top under the free atom's energy plus 0.3 eV as passable, it gave 4 of 5 reported outcomes (3 of them inferred with DFT's help), but not the only one that was blocked, Au at bilayer silica. For K on graphene it gave a binding 46% (0.46 eV) stronger, and a height just over 7% lower, than those on graphite, against marks of 25% and 7%. It met our marks on 6 bond lengths in graphene's holes (1.2% off on average; 4 are EXAFS fits of N-doped carbon powders) and on adatoms' sites and magnetism (5 of 6 right, but not Co's site).", "known_errors": "The search can miss a lower path or minimum. A second one, with other random starts and twice the effort, moved 5 of 58 random cases' barriers by over 0.1 eV: one down by 0.4 eV (53%), and four up by 8 to 14%. Another learned potential led DFT to a barrier over 0.1 eV lower in 2 of 27 (by 4 to 5%), and to such a deeper minimum in 1 of 28 (by 7% of its binding). Cells about twice as large moved 10 barriers by 0.05 eV on average (1.5% of their mean, but 45% of the smallest), and their binding energies by up to 7%, though the cases that depend most on the k-mesh weren't among them. In 4 cases VASP, on the same structures, differed by up to 0.02 eV in the barrier (at most 8%) and up to 0.13 eV in the binding energy (29% of that one).", "definitions": "A minimum counts if the guest has pulled none of the sheet's atoms from its place and lies within 3.1 Å of the defect's axis, or else only where no other was found. A landing is the lowest such one that an atom dropped from that side relaxed into, which can lie within the sheet, or at which the proposed paths stopped at over 2.2 Å from the middle on that side, if the way from there has the same top. A barrier is the path's top over that landing, so it leaves out the energy to get away again afterwards. The binding energy is the free atom's and the empty sheet's, less that of the deepest minimum that counts, which needn't lie on the path. A height is over the sheet's middle plane, as that lies about the atom. The solid metal is fcc Au.", "empty_sheet": {"cell": "W27Se52", "unstrained_lattice_constant_A": 3.299, "faces_are_alike": false, "widest_straight_channel_radius_to_the_nuclei_A": 1.67, "cell_moment_muB": {"r²SCAN+rVV10": 0.0, "HSE06+rVV10": 0.0, "rev-vdW-DF2": 0.0, "RPBE": 0.0}, "highest_filled_and_lowest_empty_level_from_the_upper_vacuum_eV": {"r²SCAN+rVV10": [-5.39, -4.25], "HSE06+rVV10": [-5.62, -4.1]}, "about": "This is the lowest form that was found from starts near the plain cut. One whose atoms have hopped to other sites could be lower.", "largest_move_as_the_opening_relaxed_A": 0.35}, "free_atom_moment_muB": {"r²SCAN+rVV10": 1.0, "HSE06+rVV10": 1.0, "rev-vdW-DF2": 1.0, "RPBE": 1.0}, "energies": {"barrier_from_above_eV": {"r²SCAN+rVV10": 4.58, "HSE06+rVV10": 4.76, "rev-vdW-DF2": 4.45, "RPBE": 4.4}, "barrier_from_below_eV": {"r²SCAN+rVV10": 2.21, "HSE06+rVV10": 2.28, "rev-vdW-DF2": 2.35, "RPBE": 2.74}, "binding_energy_eV": {"r²SCAN+rVV10": 3.35, "HSE06+rVV10": 3.31, "rev-vdW-DF2": 3.0, "RPBE": 1.97}, "top_over_the_free_atom_eV": {"r²SCAN+rVV10": 1.23, "HSE06+rVV10": 1.45, "rev-vdW-DF2": 1.45, "RPBE": 2.43}, "deepest_minimum_over_the_solid_metal_eV": {"r²SCAN+rVV10": 0.46}, "top_over_the_solid_metal_eV": {"r²SCAN+rVV10": 5.04}, "deepest_minimum_over_an_adatom_on_the_perfect_sheet_eV": {"r²SCAN+rVV10": -2.41, "HSE06+rVV10": -2.5, "rev-vdW-DF2": -2.14, "RPBE": -1.71}, "top_over_an_adatom_on_the_perfect_sheet_eV": {"r²SCAN+rVV10": 2.18, "HSE06+rVV10": 2.26, "rev-vdW-DF2": 2.31, "RPBE": 2.69}}, "agreement": {"barrier_from_above": "The 4 functionals span 0.36 eV (8% of r²SCAN+rVV10's value), and agree on the sign.", "binding_energy": "The 4 functionals span 1.38 eV (41% of r²SCAN+rVV10's value), and agree on the sign.", "top_over_the_free_atom": "The 4 functionals span 1.20 eV (98% of r²SCAN+rVV10's value), and agree on the sign."}, "rates": {"about": "log₁₀ of the passages a second of an atom at the upper landing, by Arrhenius's law with an assumed, and not calculated, attempt frequency of 10¹³ per second. It leaves out getting away on the far side, and the atom's leaving by easier ways.", "at_100_C": {"r²SCAN+rVV10": -48.9, "HSE06+rVV10": -51.3, "rev-vdW-DF2": -47.1, "RPBE": -46.4, "spread_in_decades": 4.9}, "at_400_C": {"r²SCAN+rVV10": -21.3, "HSE06+rVV10": -22.6, "rev-vdW-DF2": -20.3, "RPBE": -19.9, "spread_in_decades": 2.7}}, "landing_from_above": {"height_A": 1.83, "nearest_neighbours_A": {"W": [2.69, 2.72, 2.73]}, "guest_hirshfeld_moment_muB": 0.07, "guest_bader_charge_e": -0.35, "largest_move_of_a_sheet_atom_A": 0.25, "cell_moment_muB": {"r²SCAN+rVV10": 1.0, "HSE06+rVV10": 1.0, "rev-vdW-DF2": 1.0, "RPBE": 1.0}, "highest_filled_and_lowest_empty_level_from_the_upper_vacuum_eV": {"r²SCAN+rVV10": [-4.54, -4.19], "HSE06+rVV10": [-4.78, -4.06]}}, "landing_from_below": {"height_A": -3.81, "nearest_neighbours_A": {"Se": [2.81, 2.84, 2.87]}, "guest_hirshfeld_moment_muB": 0.55, "guest_bader_charge_e": -0.11, "largest_move_of_a_sheet_atom_A": 0.02, "cell_moment_muB": {"r²SCAN+rVV10": 1.0, "HSE06+rVV10": 1.0, "rev-vdW-DF2": 1.0, "RPBE": 1.0}, "highest_filled_and_lowest_empty_level_from_the_upper_vacuum_eV": {"r²SCAN+rVV10": [-4.92, -4.41], "HSE06+rVV10": [-5.01, -4.21]}}, "top_of_the_path": {"height_A": -1.81, "nearest_neighbours_A": {"Se": [2.33, 2.43], "W": [2.64, 2.86, 3.06]}, "guest_hirshfeld_moment_muB": 0.07, "guest_bader_charge_e": -0.26, "sheet_bonds_opened": ["Se–W from 2.49 to 4.45 Å"], "largest_move_of_a_sheet_atom_A": 1.15, "cell_moment_muB": {"r²SCAN+rVV10": 1.0, "HSE06+rVV10": 1.0, "rev-vdW-DF2": 1.0, "RPBE": 1.0}, "highest_filled_and_lowest_empty_level_from_the_upper_vacuum_eV": {"r²SCAN+rVV10": [-4.99, -4.68], "HSE06+rVV10": [-5.22, -4.59]}, "energy_of_bending_the_sheet_alone_eV": 4.76}, "path": {"about": "From above to below, in r²SCAN+rVV10, without the finer mesh. Energies count from the landing from above, and the images' include the smearing's entropy.", "steps": [{"minimum_eV": 0.0, "height_A": 1.83, "nearest_neighbours_A": {"W": [2.69, 2.72, 2.73]}}, {"hop": "climbed", "top_eV": 4.55, "images_height_A": [1.83, 1.43, 0.9, -0.26, -1.0, -1.81, -2.78, -3.74, -3.81], "images_eV": [0.0, 1.92, 2.77, 3.95, 4.18, 4.55, 3.94, 2.51, 2.37], "images_cell_moment_muB": [1.0, 1.0, 1.0, 1.0, 1.0, 1.0, 1.0, 1.0, 1.0]}, {"minimum_eV": 2.37, "height_A": -3.81, "nearest_neighbours_A": {"Se": [2.81, 2.84, 2.87]}}], "crosses_this_far_from_the_axis_A": 0.9}, "structures": {"about": "Cartesian positions in Å, from r²SCAN+rVV10, of the guest and of 24 of the sheet's atoms about its way.", "cell": [[14.846, 8.572, 0.0], [-14.846, 8.572, 0.0], [0.0, 0.0, 17.0]], "empty": ["W 2.30 -0.55 -0.15", "Se 3.95 -1.41 1.60", "Se 4.11 -1.41 -1.70", "Se -3.97 1.44 1.63", "Se -4.11 1.45 -1.69", "W -0.72 -0.41 -0.25", "Se 0.80 -1.45 -1.93", "W -2.35 2.32 -0.11", "Se -0.86 1.42 -1.93", "W 0.68 2.27 -0.15", "Se 2.18 1.26 1.59", "Se 2.45 1.41 -1.73", "Se 0.75 4.13 1.60", "Se 0.83 4.26 -1.70", "W 4.04 2.34 0.04", "W -2.40 -3.26 -0.02", "Se -0.74 -4.16 1.63", "Se -0.80 -4.28 -1.69", "W 0.84 -3.19 -0.11", "Se 2.41 -4.18 1.62", "Se 2.46 -4.30 -1.70", "W -4.03 -0.44 -0.02", "Se -2.20 -1.27 1.57", "Se -2.45 -1.41 -1.76"], "landing_from_above": ["Au 0.70 -1.27 1.78", "W 2.48 -0.44 -0.09", "Se 4.06 -1.40 1.65", "Se 4.14 -1.42 -1.70", "Se -4.01 1.43 1.62", "Se -4.13 1.45 -1.70", "W -0.92 -0.31 -0.15", "Se 0.79 -1.40 -1.69", "W -2.37 2.28 -0.12", "Se -0.83 1.44 -1.92", "W 0.74 2.27 -0.14", "Se 2.32 1.38 1.63", "Se 2.49 1.45 -1.74", "Se 0.77 4.14 1.59", "Se 0.84 4.26 -1.70", "W 4.09 2.37 0.01", "W -2.42 -3.27 0.01", "Se -0.81 -4.23 1.69", "Se -0.81 -4.29 -1.66", "W 0.80 -3.32 -0.02", "Se 2.45 -4.23 1.67", "Se 2.46 -4.28 -1.67", "W -4.09 -0.46 -0.03", "Se -2.37 -1.30 1.65", "Se -2.47 -1.42 -1.74"], "landing_from_below": ["Au 0.99 0.54 -3.97", "W 2.30 -0.54 -0.16", "Se 3.95 -1.41 1.60", "Se 4.11 -1.41 -1.71", "Se -3.97 1.44 1.63", "Se -4.11 1.45 -1.69", "W -0.72 -0.41 -0.26", "Se 0.80 -1.44 -1.94", "W -2.36 2.33 -0.11", "Se -0.85 1.41 -1.94", "W 0.68 2.26 -0.16", "Se 2.19 1.26 1.58", "Se 2.45 1.41 -1.74", "Se 0.75 4.12 1.60", "Se 0.83 4.26 -1.71", "W 4.05 2.34 0.05", "W -2.40 -3.26 -0.02", "Se -0.74 -4.16 1.63", "Se -0.80 -4.29 -1.69", "W 0.84 -3.20 -0.11", "Se 2.42 -4.19 1.62", "Se 2.45 -4.30 -1.70", "W -4.02 -0.44 -0.02", "Se -2.19 -1.27 1.57", "Se -2.45 -1.41 -1.77"], "top_of_the_path": ["Au 0.24 -0.17 -2.10", "W 2.49 -0.83 -0.47", "Se 3.95 -1.47 1.47", "Se 4.39 -1.51 -1.87", "Se -4.07 1.49 1.68", "Se -4.28 1.44 -1.67", "W -1.18 0.25 0.09", "Se 1.48 -2.08 -2.62", "W -2.54 2.40 -0.14", "Se -1.12 1.84 -2.17", "W 0.63 2.31 -0.37", "Se 2.03 1.01 1.29", "Se 2.54 1.42 -1.88", "Se 0.73 4.02 1.51", "Se 0.82 4.40 -1.79", "W 4.02 2.30 -0.03", "W -2.41 -3.21 0.04", "Se -0.58 -4.04 1.53", "Se -0.82 -4.25 -1.69", "W 1.09 -3.31 -0.32", "Se 2.50 -4.20 1.55", "Se 2.65 -4.55 -1.78", "W -4.14 -0.42 0.07", "Se -2.28 -1.21 1.75", "Se -2.44 -1.29 -1.57"]}, "run_times": ["relaxation with r²SCAN+rVV10 in our DFT code (3 atoms): 8 s on 8 vCPUs (AMD EPYC).", "starting structures, relaxed by the learned potential PET-MAD-S 1.6 (79 atoms): 58 s on 4 vCPUs (AMD EPYC).", "r²SCAN+rVV10 relaxations in our DFT code, with searches for lower electronic states, 26 runs (79 to 80 atoms): 139 to 628 s each on 16 vCPUs (AMD EPYC, Intel Xeon).", "a search for resting places and paths, by the learned potential PET-MAD-S 1.6 (80 atoms): 1,147 s on 8 vCPUs (AMD EPYC).", "r²SCAN+rVV10 climbing elastic band in our DFT code, with a search for lower electronic states at its top (80 atoms): 2,493 s on 16 vCPUs (AMD EPYC).", "single points in our DFT code, with searches for lower electronic states, by r²SCAN+rVV10, rev-vdW-DF2, RPBE, 5 runs (1 to 80 atoms): 32 to 2,094 s each on 16 vCPUs (AMD EPYC).", "HSE06+rVV10 single point in our DFT code, started from r²SCAN+rVV10's, with searches for lower electronic states, 5 runs (1 to 80 atoms): 14 to 52 s each on one H200.", "single points in our DFT code, with searches for lower electronic states, by r²SCAN+rVV10 (79 atoms): 391 s on 16 vCPUs (AMD EPYC).", "r²SCAN+rVV10 relaxation of the solid metal in our DFT code (1 atoms): 7 s on 8 vCPUs (AMD EPYC)."]}